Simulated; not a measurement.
{"formula": "Y2MgS4", "space_group": "Fd-3m", "property": "point defect", "of": {"defect": "Ca on Y's site"}, "method": {"name": "r²SCAN supercell at one k-point, searched from several starting structures in PBEsol, corrected for its size, and set against HSE06's band edges", "program": "VASP 6.6.1, with our DFT code for the band edges and the permittivity, and pydefect 0.10.1 for the correction", "known_error": "Twenty-four acceptors' levels were 0.26 eV from measured ones on average, and mostly too deep, and localised holes were up to 0.8 eV too deep; formation energies were 0.5 eV off for Schottky and Frenkel pairs, nearly all in halides, and a like calculation of neutral oxygen vacancies was 0.8 eV off."}, "notes": ["Charges from +1 to −1 were calculated, in a supercell of 56 atoms whose images lie 11.1 Å apart. There, at one mean-value k-point, away from Γ, VASP relaxed nine defect structures with PBEsol, and then, with r²SCAN, the best at each charge that the defect held. A relaxation stops, often at its first step in the second functional, once it is predicted to gain under 4 meV more in the first or 8 meV in the second, and that gain is counted. One that runs out of steps may have up to 50 meV left. The size correction (after Kumagai and Oba) uses a static permittivity of 11.8.", "The remaining notes are on the crystal's structure and ground state.", "The gap in r²SCAN is typically 20 to 30% too narrow, by our tests."], "caution": "Some of these results are doubtful; see the notes after them.", "values": {"host_band_gap_eV": 2.78, "stable_charges": [0, -1], "further_charges_may_be_stable": true, "transition_levels": [{"charges": "0/-1", "above_valence_band_eV": 0.5, "below_conduction_band_eV": 2.29, "kind": "hole localised at the defect"}], "formation_energy_with_fermi_level_at_valence_band_top_eV": {"+1": 1.79, "0": 1.61, "-1": 2.11}, "formation_energy_with_fermi_level_in_mid_gap_eV": 0.72, "growth_for_these_energies": {"favours_the_defect": "most", "chemical_potentials_from_elements_at_0_K_eV": {"Ca": -4.93, "Y": -6.02}, "in_equilibrium_with": ["the phases into which the crystal would decompose, in its place", "elemental S", "solid Y₂S₃ (structure by analogy)", "solid CaY₂S₄ from the Materials Project"]}, "unpaired_electrons": {"0": 1, "-1": 0}}, "structure": {"origin_choice": 2, "cell": {"a": 11.141}, "sites": [["Y", "16c", 0, 0, 0], ["Mg", "8b", 0.375, 0.375, 0.375], ["S", "32e", 0.2456, 0.2456, 0.2456]], "relaxed_in": "r²SCAN", "starting_structure": "a calculated one from the Materials Project"}, "ground_state": {"method": "r²SCAN", "program": "our DFT code", "energy_above_hull_meV_per_atom": 11, "magnetic_order": "none"}, "notes_on_the_results": {"notes": ["Aligned by the mean electrostatic potential, HSE06's valence-band top lies 0.40 eV below r²SCAN's, and its conduction-band bottom 0.10 eV above r²SCAN's, whose gap is 2.28 eV with the supercell's settings. Unless it is said below, a deep level stays put while those edges move, so its depth changes by that edge's shift.", "At the level (0/−1) the hole is localised on a single S (one with 1 Ca, 1 Mg and 2 Y neighbours). Its energy is taken from the orbital that it empties, in the distorted cell with that orbital filled, since r²SCAN would spread it out, and moves with the valence-band top from r²SCAN to HSE06. In our tests holes that spread this far over their neighbours came out 0.2 to 0.3 eV too deep in a cell of the usual size. It isn't known whether the defect can turn positive, since no starting structure put a second hole into the first one's distortion.", "At a charge of −1, it has 6 S at 2.81 Å, where Y had 6 S at 2.74 Å. At a charge of 0 the defect has the localised hole. 45% of its orbital is on one S, with 7% on another S nearby. The first S's bond to Mg, of 2.46 Å, lengthens by 0.05 Å, its 2 bonds to Y, of 2.70 Å, lengthen by 0.11 Å, and its bond to Ca, of 2.81 Å, lengthens by 0.15 Å.", "At a charge of +1 it or the atoms near it can rearrange, but the best such structure that was found misses being stable by 0.18 eV where it comes nearest: it has 6 S at 2.68 to 2.96 Å, where Y had 6 S at 2.74 Å, and lies 0.6 Å off the site, and 2 Mg atoms have moved 1.0 Å away from the defect's site, and two S have formed a bond of 2.15 Å.", "These energies put the crystal 11 meV per atom above its competing phases of other formulas, which is within the functional's error, so it is taken as level with them, which narrows the chemical potentials' range or fixes them.", "The following capture's numbers are only for information, and aren't settled, since the carrier is loosely trapped, and in GaN such a one's emission came out 0.8 eV too low. At a charge of 0 the defect can capture an electron from the conduction-band bottom, which frees 2.29 eV. The atoms then move, by 2.0 amu^½ Å in mass-weighted distance, and give 0.42 eV to phonons, so the emission peaks at 1.86 eV. Of that relaxation, 0.19 eV is the correction for the cell's size, mostly for the ions' polarisation beyond it. The motion and its forces are only those within the cell. By the forces that set off that motion, the phonons' mean energy is 29 meV, and so the Huang–Rhys factor is 15. That makes the band 0.26 eV wide at half its height in the cold, and 0.37 eV at 300 K. The two states' parabolas cross 2.1 eV up, which is the classical barrier to capture without light. Any error in HSE06's gap passes into these energies.", "With the Fermi level less than 0.67 eV below the conduction-band bottom its energy is below zero, so it would form until it had pushed the Fermi level back.", "Only the nearest neighbours are listed, so longer bonds may be left out. HSE06 often makes so wide a gap too narrow, by a few tenths of an eV or, in the widest, by over 2 eV, so levels may lie further from one edge or both than is given, and one just inside the true gap may be missed. The edges' error also passes into the formation energies of charged states, and of those with a shallow or localised carrier."]}, "run_times": {"this_property": ["Our DFT code, r²SCAN single point (14 atoms, 3×3×3 k-mesh): 5 s on 4 vCPUs (Intel Xeon).", "Our DFT code, HSE06 single point (14 atoms, 3×3×3 k-mesh): 12 s on 16 vCPUs (AMD EPYC).", "Our DFT code, r²SCAN single point with band energies (14 atoms, 4×4×4 k-mesh, bands at 4 k-points): 7 s on 4 vCPUs (Intel Xeon).", "Our DFT code, r²SCAN DFPT Γ-point phonons, permittivity and Born charges with their ground state (14 atoms, 4×4×4 k-mesh, further k-points of its own for the field's response): 35 s on 16 vCPUs (AMD EPYC).", "pydefect, finite-size charge corrections, 12 runs: 2 to 3 s each on 4 vCPUs (AMD EPYC), summing to 35 s.", "Its runs, timed or not, include those on the perfect crystal, and any on an element, but not those behind its hull of competing phases."]}}